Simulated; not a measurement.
{"material": "amorphous Bi₃₆Si₂₆Te₃₈ oxide", "family": "optical oxide films and glasses", "design": {"base": "Te", "second": "Si", "second_percent": 26, "third": "Bi", "third_percent": 36, "fourth": null, "fourth_percent": 0}, "nominal_atomic_percent": {"Bi": 12.77, "O": 64.54, "Si": 9.22, "Te": 13.48}, "method": "The learned potential PET-MAD-S 1.6 cooled 6 melts of about 97 atoms (starting temperature 3700 to 4300 K) at 81 to 94 K/ps, with its pressure corrected to DFT's, to 45% of their starting temperature, and then to 300 K in a few ps. r²SCAN+rVV10 then relaxed each glass's atoms and volume at 0 K. Springs kept the hot anions from pairing. So fast a quench leaves more disorder than a real glass has, and the composition may really crystallise or unmix. VASP then calculated the cells in r²SCAN+rVV10 at one k-point, without spin. A cell counts as relaxed if no force is over 0.15 eV/Å. A learned potential proposes how the ions follow a strain or a field, and directions in which it slides are pinned. That can leave one cell's modulus a fifth too high. The moduli are Voigt's averages, an upper bound. Neighbours are counted within 1.32 times the cation's usual distance to its three nearest anions, and their means are over the cations. The mean bond length averages each kind of bond's median. The formation energy is from the elements' crystals and molecules, whose runs had their own cutoff and k-meshes, with no correction. The electrons' responses are plain r²SCAN's. ε∞ and the Born charges are from our DFT code, by perturbation theory on a 3×3×3 mesh, and the ions' part of κ from its r²SCAN+rVV10 forces at one k-point. For the charges and the ions' part, our DFT code first relaxed each cell's atoms and volume again, in r²SCAN+rVV10. ε∞, the other values and any relaxed structure shown are of the cells as VASP had relaxed them. The spectrum is VASP's, of independent electrons on a 2×2×2 mesh, with the empty bands raised by HSE06's shift. Tauc's line is fitted where α is 30,000 to 200,000 per cm, and no gap is given where it ends well below the cells' lowest transitions. The index is at 633 nm, from our DFT code's ε∞, with that spectrum's dispersion.", "check_against_measurements": {"summary": "Against measurements on dense films and bulk glasses of oxides and oxynitrides, this method's mean error, and its root-mean-square error in a change, were: density 1% low and 5% (45 cases); Young's modulus 18% low and 21% (29 cases); index 1% high and 3% (34 cases); dielectric constant κ 3% low and 37% (76 cases); Tauc gap 13% low and 23% (31 cases, and 1 with no value). Over amorphous materials of all sorts, they were 1% high and 2% for 50 bond lengths, and 1% high and 13% for 53 coordination numbers. No formation energy or thermal conductivity was compared. Those cases had ε∞, the Born charges and the forces from VASP, so the index and κ with our DFT code's haven't been compared with measurements.", "properties": {"density": {"bar": "met", "least_change_taken_as_resolved": "12%"}, "Young's modulus": {"bar": "missed, with an error in a change of 21% (23% among films), against a bar of 11% and 64% for predicting no change", "least_change_taken_as_resolved": "26%"}, "refractive index": {"bar": "missed, with an error in a change of 4.1% among films, against a bar of 3.5% and 19% for predicting no change", "least_change_taken_as_resolved": "7%"}, "dielectric constant κ": {"bar": "missed, with an error in a change of 37% (45% among films), against a bar of 15% and 90% for predicting no change", "least_change_taken_as_resolved": "57%"}, "Tauc gap": {"bar": "missed, with an error in a change of 23%, against a bar of 9% and 39% for predicting no change", "least_change_taken_as_resolved": "26%"}, "mean bond length": {"bar": "missed, with an error in a change of 2.7% among films, against a bar of 2% and 22% for predicting no change", "least_change_taken_as_resolved": "4%"}, "mean coordination number": {"bar": "missed, with an error in a change of 13% (15% among films), against a bar of 10% and 69% for predicting no change", "least_change_taken_as_resolved": "17%"}}}, "density_g_per_cm3": {"mean": 5.961, "standard_error": 0.055, "cells": 6}, "youngs_modulus_gpa": {"mean": 47.701, "standard_error": 1.584, "cells": 6}, "refractive_index": {"mean": 2.076, "standard_error": 0.018, "cells": 4}, "static_dielectric_constant": {"mean": 18.092, "standard_error": 1.148, "cells": 4}, "tauc_gap_ev": {"mean": 3.842, "standard_error": 0.098, "cells": 4}, "mean_coordination": {"mean": 4.527, "standard_error": 0.033, "cells": 6}, "mean_bond_length_angstrom": {"mean": 2.038, "standard_error": 0.004, "cells": 6}, "formation_energy_ev_per_atom": {"mean": -1.701, "standard_error": 0.006, "cells": 6}, "reuss_lower_bound_on_youngs_modulus_gpa": 39.023, "neighbours": {"Bi": {"O": {"number": 5.595, "median_distance_angstrom": 2.324}}, "O": {"Bi": {"number": 1.098, "median_distance_angstrom": 2.324}, "Si": {"number": 0.573, "median_distance_angstrom": 1.631}, "Te": {"number": 0.814, "median_distance_angstrom": 1.938}}, "Si": {"O": {"number": 4.0, "median_distance_angstrom": 1.631}}, "Te": {"O": {"number": 3.886, "median_distance_angstrom": 1.938}}}, "spectrum": {"note": "Near and below the gap it includes the defect states that so fast a quench leaves.", "photon_energy_ev": [2.8, 3.3, 3.8, 4.3, 4.8, 5.3, 5.8, 6.3, 6.8], "epsilon_2": [0.0, 0.0, 0.018, 0.386, 1.357, 2.974, 4.084, 4.807, 5.125]}, "notes_on_the_results": {"remarks": ["HSE06's highest filled and lowest empty levels at Γ, which may be a defect's, lie 4.18, 3.88, 4.21, 3.91 eV apart in the cells. It puts the six levels on each side of the gap 0.83 eV further apart, on average, than r²SCAN does.", "Tauc's line is fitted to the cells' mean r²SCAN spectrum of independent electrons, raised by that much, where α is 30,000 to 200,000 cm⁻¹. α first reaches 10,000 cm⁻¹ at 4.10 eV and 100,000 cm⁻¹ at 4.70 eV.", "The cells' own indices are 2.022, 2.104, 2.096, 2.079, and those cells' mean density is 5.974 g/cm³."]}, "run_times": ["r²SCAN response to a field in our DFT code, 8 runs (96 to 104 atoms): 31 to 47 s each on one H100.", "r²SCAN+rVV10 relaxation in our DFT code, 4 runs (96 to 104 atoms): 75 to 171 s each on 8 vCPUs (AMD EPYC, Intel Xeon).", "r²SCAN+rVV10 force constants in our DFT code, along moves proposed by the learned potential PET-MAD-S 1.6, 4 runs (96 to 104 atoms): 200 to 498 s each on 8 vCPUs (AMD EPYC, Intel Xeon)."]}